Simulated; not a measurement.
{"formula": "Cs4SrCl6", "space_group": "R-3c", "property": "refractive index and optical absorption", "method": {"name": "r²SCAN+rVV10 by independent particles, moved to HSE06's gap, without excitons, local fields, phonons or spin–orbit coupling", "program": "dft", "known_error": "In our tests on 54 crystals with direct gaps over 1.2 eV, it missed the refractive index measured below the gap by 3% on average, while Abbe numbers were about a quarter too high, and absorption near the edge was often only half the measured."}, "notes": ["The onsets rest on HSE06's gap, which is too narrow in such halides, and leave out excitons, which lower a real edge and so take back part of that error. In our tests on five, that gap lay from 1.5 eV under the measured edge of absorption to 0.3 above it.", "The remaining notes are on the crystal's structure and ground state.", "The gap of a halide in r²SCAN+rVV10 is typically 25 to 35% too narrow, by our tests."], "values": {"refractive_index_at_long_wavelengths": 1.61, "electronic_permittivity": 2.59, "refractive_index_at_589_nm": 1.63, "refractive_index_at_589_nm_by_polarisation": {"across c": 1.62, "along c": 1.63}, "birefringence_at_long_wavelengths": 0.009, "birefringence_at_589_nm": 0.01, "abbe_number": 49, "onset_of_direct_absorption_at_1_per_μm_eV": 6.41, "onset_above_band_gap_eV": 0.03, "onset_of_direct_absorption_at_10_per_μm_eV": 7.24, "direct_absorption_at_589_nm_per_μm": 0, "efficiency_of_an_ideal_solar_cell_0.5_μm_thick_by_direct_absorption_percent": 0.0}, "structure": {"cell": {"a": 13.064, "c": 16.629}, "sites": [["Cs", "6a", 0, 0, 0.25], ["Cs", "18e", 0.3703, 0, 0.25], ["Sr", "6b", 0, 0, 0], ["Cl", "36f", 0.0262, 0.1906, 0.3994]], "relaxed_in": "r²SCAN+rVV10", "starting_structure": "a calculated one from the Alexandria database"}, "ground_state": {"method": "r²SCAN+rVV10", "program": "dft", "energy_above_hull_meV_per_atom": 15, "magnetic_order": "none"}, "notes_on_the_results": {"notes": ["Every transition is moved up by 0.79 eV, which makes the least direct gap 6.39 eV, as in HSE06. That is also its band gap.", "The transition across r²SCAN+rVV10's least direct gap, at Γ, is allowed: its Kane energy 2|p|²/m is 4.39 eV, as a mean over polarisations (4.7 across c and 3.8 along c). That is summed over the 3 transitions within about 0.03 eV of the lowest.", "The polarisations' onsets lie close together: their spread, from where one reaches 1 per μm to where all do, is 0.04 eV.", "Up to 13 eV, the mean ε₂, smoothed by 0.1 eV, has peaks of 3.4 at 8.7 eV, 3.4 at 9.2 eV and 2.8 at 10.6 eV."]}, "run_times": {"this_property": ["HSE06 single point (22 atoms, 2×2×2 k-mesh): 13 s on 32 vCPUs (Intel Xeon).", "r²SCAN+rVV10 single point with independent-particle optics (22 atoms, 3×3×3 k-mesh, 248 bands, k·p interpolation between the k-points): 2.6 min on 4 vCPUs (Intel Xeon).", "r²SCAN+rVV10 single point with independent-particle optics (22 atoms, 3×3×3 k-mesh, 1 k-point for the optics, 93 empty bands): 85 s on 4 vCPUs (Intel Xeon).", "Together these used 23 vCPU-minutes."]}}